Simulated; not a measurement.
{"formula": "Rb2NaCu2F7", "space_group": "I4/mmm", "property": "Bader charges", "method": {"name": "r²SCAN+U (U = 3 eV on Cu), with Bader's analysis of the density", "program": "our DFT code", "known_error": "In our tests on over 100 crystals, our DFT code's and VASP's mean charges of an element differed by 0.01 e in the median, and by about 0.3 e at most, in perchlorates, where our DFT code's match a calculation with all the electrons."}, "notes": ["Sites are numbered by element in the order of the structure's list, and are given only where an element's atoms differ by 0.05 e or more.", "A Bader charge is not an oxidation state: in a salt it's usually smaller, and in an alloy it also counts how the atoms share the space.", "Our own script averages the atoms' charges, and gives any maximum of the density on a bond between two like atoms of a non-metal or metalloid to those atoms.", "The remaining notes are on the crystal's structure and ground state.", "In our tests on five chlorides and bromides, the gap in r²SCAN with a U was up to 1.5 eV too narrow. We have tested no fluoride, whose gap may be several eV too narrow.", "r²SCAN+U can choose the wrong magnetic order, or give one to a crystal that really has none."], "caution": "The crystal's structure or ground state is in some doubt; see the notes after the results.", "structure": {"cell": {"a": 4.141, "c": 20.704}, "sites": [["Rb", "4e", 0, 0, 0.1795], ["Na", "2a", 0, 0, 0], ["Cu", "4e", 0, 0, 0.4091], ["F", "2b", 0, 0, 0.5], ["F", "4e", 0, 0, 0.3171], ["F", "8g", 0, 0.5, 0.0859]], "relaxed_in": "r²SCAN+U (U = 3 eV on Cu)", "starting_structure": "a calculated one from the Alexandria database"}, "values": {"mean_charges_e": {"Rb": 0.9, "Na": 0.93, "Cu": 1.44, "F": -0.8}, "charges_of_unlike_sites_e": {"F1": -0.75, "F2": -0.8, "F3": -0.81}, "mean_basin_volumes_Å3": {"Rb": 24.5, "Na": 9.8, "Cu": 8.4, "F": 14.4}}, "ground_state": {"method": "r²SCAN+U", "program": "our DFT code", "energy_above_hull_meV_per_atom": 68, "magnetic_order": "antiferromagnetic"}, "notes_on_the_results": {"notes": ["The remaining notes are on the crystal's structure and ground state.", "In rougher runs, whose k-points may differ, another magnetic order lies only 2.8 meV per Cu above the one that is given, and has a gap in r²SCAN+U that is about 0.5 eV narrower."]}, "run_times": {"this_property": ["Our DFT code, r²SCAN+U single point with Bader charges (24 atoms, 160 k-points, spin-polarised): 90 s on 16 vCPUs (Intel Xeon)."]}}